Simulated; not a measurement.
{"formula": "BaSnI4", "space_group": "C2/m", "property": "electric field gradients and quadrupole couplings", "method": {"name": "r²SCAN+rVV10", "program": "dft", "known_error": "In our tests on 74 crystals, 83 quadrupole couplings of various elements lay typically 10% from the measured ones, and within 25% four times in five, though small ones can be far off."}, "notes": ["The gradients are for atoms at rest. Vzz is the tensor's principal value of largest size. A coupling is the size of eQVzz/h, for the isotope's tabulated quadrupole moment Q (Stone, IAEA, INDC(NDS)-0833, 2021). A site's number counts its element's sites in the structure's order.", "Spin–orbit coupling is left out, which can move the gradients at and beside Sn and I. In our tests it moved some heavy elements' by next to nothing, and Bi's in Bi₂Se₃ by over half.", "The remaining notes are on the crystal's structure and ground state.", "The gap of a halide in r²SCAN+rVV10 is typically 25 to 35% too narrow, by our tests.", "With spin–orbit coupling a gap in r²SCAN+rVV10 is usually too narrow, so it needn't be nearer the real one than the gap without."], "caution": "Some of these results are doubtful; see the notes after them.", "structure": {"cell": {"a": 16.257, "b": 4.757, "c": 8.39, "beta": 121.74}, "sites": [["Ba", "2a", 0, 0, 0], ["Sn", "2d", 0, 0.5, 0.5], ["I", "4i", 0.1299, 0, 0.4839], ["I", "4i", 0.3675, 0, 0.0565]], "relaxed_in": "r²SCAN+rVV10", "starting_structure": "a calculated one from the Alexandria database"}, "values": {"sites": {"Ba": {"Vzz_1e21_V_per_m2": 4.1, "asymmetry": 0.92, "isotope": "137Ba", "quadrupole_coupling_size_MHz": 23.4, "highest_NQR_line_MHz": 13.3}, "Sn": {"Vzz_1e21_V_per_m2": -2.16, "asymmetry": 0.85}, "I1": {"Vzz_1e21_V_per_m2": -16.6, "asymmetry": 0.5, "Vzz_axis": "towards a neighbouring Ba", "isotope": "127I", "quadrupole_coupling_size_MHz": 276, "highest_NQR_line_MHz": 79.3}, "I2": {"Vzz_1e21_V_per_m2": 16.8, "asymmetry": 0.17, "Vzz_axis": "towards a neighbouring Sn", "isotope": "127I", "quadrupole_coupling_size_MHz": 280, "highest_NQR_line_MHz": 83.5}}}, "ground_state": {"method": "r²SCAN+rVV10", "program": "dft", "energy_above_hull_meV_per_atom": 66, "magnetic_order": "none"}, "notes_on_the_results": {"notes": ["By Löwdin's projections, I1's p orbital along the axis of Vzz holds 1.84 electrons, and the two across it 1.72 each on average; I2's p orbital along the axis of Vzz holds 1.69 electrons, and the two across it 1.81 each on average. These counts move charge from anions to cations, so they compare only between sites with like neighbours, and to about 0.03 electron. In our tests an imbalance of under 0.2 electron followed the gradient poorly.", "Where the asymmetry is near 1, Vzz's sign and axis say little."]}, "run_times": {"this_property": ["r²SCAN+rVV10 single point with electric field gradients (6 atoms, 135 k-points): 37 s on 4 vCPUs (Intel Xeon).", "r²SCAN+rVV10 single point (6 atoms, 135 k-points): 43 s on 4 vCPUs (Intel Xeon).", "Together these used 5.3 vCPU-minutes."]}}